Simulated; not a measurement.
{"formula": "BaAu2F8", "space_group": "I422", "property": "phonon spectrum", "method": {"name": "harmonic phonons by finite displacements in r²SCAN", "program": "The DFT code for the forces and phonopy 4.13 for the interpolation, with our own scripts for the force constants and sums", "known_error": "In our tests of r²SCAN on insulators without moments, the highest optical frequency at Γ, without any longitudinal shift, was typically 1.3% from the measured one (91 crystals) and the entropy at 298 K 1.2% (62), with nine in ten within about 6 and 4%, but one soft polar mode was 30% too low."}, "notes": ["The force constants are from frozen waves at 4 distinct wavevectors, on a superlattice that is at least 11 Å across.", "The LO–TO splitting is from Born charges and ε∞ found by perturbation theory with r²SCAN.", "The optical frequencies at Γ are without the shift of the longitudinal modes.", "The sums over the modes are given whether or not the crystal survives to each temperature, and leave out anharmonicity and thermal expansion.", "An instability between the calculated wavevectors could be missed, as could a weak one to a uniform strain.", "The Debye temperature is that of a Debye spectrum with the same mean frequency, and can lie far from the usual one, which rests on the sound waves.", "The dispersion's lines are in the reciprocal axes of the conventional cell, and run from Γ up to the wave that doubles the primitive cell. A point with * is interpolated, which is least sure for the lowest branches, and can make a real mode imaginary. At ζ = 0 the longitudinal modes have their shift for that direction.", "Wavevectors q are in the reciprocal axes of the conventional cell.", "The values leave out spin–orbit coupling.", "The remaining notes are on the crystal's structure and ground state.", "In our tests on compounds of Rh, Ir, Pd, Pt or Au with oxygen or a halogen, the gap in r²SCAN was typically 30 to 50% narrower than HSE06's, which may itself be too wide.", "With spin–orbit coupling a gap in r²SCAN is usually too narrow, so it needn't be nearer the real one than the gap without."], "caution": "The crystal's structure or ground state is in some doubt; see the notes after the results.", "structure": {"cell": {"a": 5.823, "c": 11.927}, "sites": [["Ba", "2a", 0, 0, 0], ["Au", "4d", 0, 0.5, 0.25], ["F", "16k", 0.163, 0.3303, 0.8643]], "relaxed_in": "r²SCAN", "starting_structure": "a calculated one from the Alexandria database"}, "values": {"has_imaginary_modes": false, "highest_frequency_cm-1": 635, "optical_frequencies_at_gamma_cm-1": [38, 52, 52, 68, 68, 94, 109, 109, 128, 142, 142, 177, 200, 210, 224, 240, 244, 244, 253, 253, 253, 255, 547, 547, 573, 578, 578, 580, 582, 583], "highest_longitudinal_frequency_at_gamma_cm-1": 635, "frequencies_at_zone_boundary_cm-1": {"q = (1/2, 0, 1/2)": [26, 36, 45, 52, 54, 55, 62, 66, 82, 97, 104, 142, 146, 160, 163, 202, 203, 235, 238, 247, 248, 248, 252, 258, 258, 548, 549, 572, 575, 582, 584, 594, 604], "q = (1/2, 1/2, 0)": [27, 43, 46, 48, 52, 55, 58, 64, 85, 96, 110, 148, 149, 153, 165, 203, 212, 235, 240, 243, 244, 249, 249, 255, 258, 546, 554, 578, 578, 579, 580, 583, 598], "q = (0, 0, 1)": [32, 32, 38, 45, 45, 55, 70, 70, 83, 83, 118, 126, 155, 155, 189, 206, 206, 228, 244, 244, 246, 247, 252, 252, 257, 547, 547, 575, 580, 580, 581, 581, 635]}, "dispersion_cm-1": {"(ζ, 0, 0)": {"ζ = 0": [0, 0, 0, 38, 52, 53, 68, 72, 94, 109, 116, 128, 142, 148, 177, 200, 210, 224, 240, 243, 247, 253, 253, 255, 269, 547, 548, 573, 578, 580, 582, 583, 612], "ζ = 1/2*": [36, 36, 43, 52, 53, 56, 59, 75, 77, 86, 112, 142, 146, 159, 163, 198, 208, 235, 238, 245, 248, 250, 252, 254, 262, 545, 549, 572, 577, 581, 589, 592, 602], "ζ = 1": [32, 32, 38, 45, 45, 55, 70, 70, 83, 83, 118, 126, 155, 155, 189, 206, 206, 228, 244, 244, 246, 247, 252, 252, 257, 547, 547, 575, 580, 580, 581, 581, 635]}, "(ζ, ζ, 0)": {"ζ = 0": [0, 0, 0, 38, 52, 53, 68, 72, 94, 109, 116, 128, 142, 148, 177, 200, 210, 224, 240, 243, 247, 253, 253, 255, 269, 547, 548, 573, 578, 580, 582, 583, 612], "ζ = 1/4*": [22, 27, 41, 44, 55, 59, 64, 66, 77, 105, 109, 141, 148, 148, 167, 201, 209, 230, 242, 244, 245, 251, 254, 254, 264, 545, 550, 577, 579, 580, 582, 583, 605], "ζ = 1/2": [27, 43, 46, 48, 52, 55, 58, 64, 85, 96, 110, 148, 149, 153, 165, 203, 212, 235, 240, 243, 244, 249, 249, 255, 258, 546, 554, 578, 578, 579, 580, 583, 598]}, "(0, 0, ζ)": {"ζ = 0": [0, 0, 0, 38, 52, 52, 68, 68, 106, 109, 109, 128, 142, 142, 199, 200, 210, 224, 243, 243, 246, 253, 253, 253, 255, 547, 547, 573, 578, 578, 580, 582, 635], "ζ = 1/2*": [21, 22, 38, 39, 45, 54, 63, 73, 91, 100, 112, 127, 149, 151, 193, 203, 210, 226, 244, 244, 245, 250, 251, 254, 256, 544, 550, 574, 577, 580, 581, 581, 635], "ζ = 1": [32, 32, 38, 45, 45, 55, 70, 70, 83, 83, 118, 126, 155, 155, 189, 206, 206, 228, 244, 244, 246, 247, 252, 252, 257, 547, 547, 575, 580, 580, 581, 581, 635]}}, "density_of_states": {"bin_width_cm-1": 40, "percent_of_modes": [7, 19, 8, 9, 3, 10, 20, 0, 0, 0, 0, 0, 0, 6, 16, 3]}, "mean_frequency_cm-1": 251, "mean_frequency_by_element_cm-1": {"Ba": 97, "Au": 140, "F": 298}, "debye_temperature_of_the_mean_frequency_K": 482, "widest_gap_cm-1": 275, "branch_groups": [{"branches": 11, "range_cm-1": [0, 118], "kinetic_energy_percent": {"Au": 40, "F": 38, "Ba": 21}}, {"branches": 6, "range_cm-1": [126, 212], "kinetic_energy_percent": {"F": 88}}, {"branches": 8, "range_cm-1": [224, 269], "kinetic_energy_percent": {"F": 90}}, {"branches": 2, "range_cm-1": [544, 554], "kinetic_energy_percent": {"F": 100}}, {"branches": 6, "range_cm-1": [572, 635], "kinetic_energy_percent": {"F": 89, "Au": 11}}], "zero_point_energy_meV_per_atom": 46.7, "vibrational_free_energy_meV_per_atom": {"50 K": 46, "100 K": 41, "200 K": 22, "298 K": -7, "600 K": -133, "1000 K": -357}, "vibrational_entropy_J_per_K_mol_atoms": {"50 K": 5.7, "100 K": 12.7, "200 K": 23.6, "298 K": 31.6, "600 K": 47.5, "1000 K": 59.9}, "isochoric_heat_capacity_J_per_K_mol_atoms": {"50 K": 7.5, "100 K": 13.0, "200 K": 18.5, "298 K": 21.2, "600 K": 23.8, "1000 K": 24.5}, "isochoric_specific_heat_at_298_K_J_per_g_K": 0.341, "mean_on_site_force_constant_N_per_m": {"Ba": 97, "Au": 580, "F": 142}, "rms_displacement_along_one_axis_at_298_K_Å": {"Ba": 0.132, "Au": 0.134, "F": 0.186}, "rms_displacement_along_one_axis_at_0_K_Å": {"Ba": 0.042, "Au": 0.039, "F": 0.075}, "rms_displacement_by_axis_at_298_K_Å": {"Ba": {"c": 0.12, "perpendicular to c": 0.138}, "Au": {"c": 0.149, "perpendicular to c": 0.126}, "F": {"c": 0.197, "perpendicular to c": 0.18}}}, "ground_state": {"method": "r²SCAN", "program": "dft", "energy_above_hull_meV_per_atom": 23, "magnetic_order": "none"}, "notes_on_the_results": {"notes": ["The zone's boundary is listed only where a wave doubles the cell. The softest mode there has 57% of its kinetic energy on Au, 23% on F and 20% on Ba. F moves furthest.", "The remaining notes are on the crystal's structure and ground state.", "The crystal lies 23 meV per atom above another structure of this formula, a measured one (COD 1510360) in space group I-4."]}, "run_times": {"this_property": ["r²SCAN single point, 11 runs (11 atoms, 128 k-points): 14 to 49 s each on 4 vCPUs, summing to 6.0 min.", "r²SCAN single point, 31 runs (22 atoms, 64 k-points): 8 to 41 s each on 16 vCPUs, summing to 11 min.", "r²SCAN DFPT permittivity and Born charges with their ground state (11 atoms, 75 k-points, further k-points of its own for the field's response): 9 s on 16 vCPUs (Intel Xeon).", "phonopy, phonon spectrum and thermal properties from given force constants (11 atoms): 9 s on 4 vCPUs (Intel Xeon).", "phonopy, phonon density of states from given force constants (11 atoms): 4 s on 4 vCPUs (Intel Xeon).", "phonopy, phonon dispersion from given force constants (11 atoms): 3 s on 4 vCPUs (Intel Xeon).", "Together these used 3.5 vCPU-hours."]}}